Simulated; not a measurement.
{"formula": "FeInF6", "space_group": "P-31c", "property": "band gap", "method": {"name": "HSE06, without phonons or spin–orbit coupling", "program": "dft", "known_error": "In our tests on 44 magnetic insulators of 3d metals, HSE06 missed the measured gap, mostly an edge of absorption, by 0.7 eV on average, and was usually too wide."}, "notes": ["HSE06's band edges were sought on its k-mesh, at points where the ground state's bands lie at or near their edges, and where its own levels pointed to a narrower gap. So a place that symmetry doesn't fix is usually taken from those bands, and is only rough.", "Excitations within a partly filled d shell can absorb light far below this gap.", "HSE06 with spin–orbit coupling isn't set up here for magnets.", "Spin–orbit coupling, which is left out, may change this gap.", "Coordinates of k are in the reciprocal axes of the conventional cell.", "The remaining notes are on the crystal's structure and ground state.", "r²SCAN+U can choose the wrong magnetic order, or give one to a crystal that really has none."], "values": {"band_gap_eV": 5.39, "gap_type": "direct", "valence_top_at": "near k = (0.34, 0.32, 0.04)", "conduction_bottom_at": "near k = (0.34, 0.32, 0.04)", "least_direct_gap_eV": 5.39, "band_gap_with_spin_orbit_eV": null, "sizes_of_the_largest_moments_within_atomic_spheres_μB": {"Fe": 4.15}}, "structure": {"cell": {"a": 5.055, "c": 9.48}, "sites": [["Fe", "2c", "1/3", "2/3", 0.25], ["In", "2b", 0, 0, 0], ["F", "12i", 0.0331, 0.3484, 0.1292]], "relaxed_in": "r²SCAN+U (U = 2.5 eV on Fe)", "starting_structure": "a calculated one from the Alexandria database"}, "ground_state": {"method": "r²SCAN+U", "program": "dft", "energy_above_hull_meV_per_atom": 13, "band_gap_eV": 4.08, "magnetic_order": "antiferromagnetic"}, "notes_on_the_results": {"notes": ["The valence bands are as high at a point near k = (0, 0, 0.13), to within 0.01 eV.", "The conduction bands are as low at a point near k = (0.33, 0.33, 0.49), to within 0.01 eV."]}, "run_times": {"this_property": ["HSE06 single point with band energies (16 atoms, 32 k-points, bands at 4 k-points, spin-polarised): 53 s on 16 vCPUs (AMD EPYC)."]}}